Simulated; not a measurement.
{"formula": "La2Ta2O5Se2", "space_group": "I4/mmm", "property": "electric field gradients and quadrupole couplings", "method": {"name": "r²SCAN", "program": "dft", "known_error": "In our tests on 74 crystals, none a known magnet or with a U, 83 quadrupole couplings lay typically 10% from the measured ones, but small ones can be far off, and in four salts with nearly degenerate d orbitals Fe's Mössbauer splittings were mostly 1.6 to 3 times too large."}, "notes": ["The gradients are for atoms at rest. Vzz is the tensor's principal value of largest size. A coupling is the size of eQVzz/h, for the isotope's tabulated quadrupole moment Q (Stone, IAEA, INDC(NDS)-0833, 2021). A site's number counts its element's sites in the structure's order.", "Spin–orbit coupling is left out, which can move the gradients at and beside Ta. In our tests it moved some heavy elements' by next to nothing, and Bi's in Bi₂Se₃ by over half.", "The gradients are those of the magnetic state, whose order, uneven filling of the orbitals or slight distortion can give a site a gradient or an asymmetry that the structure's symmetry forbids. Where it makes a site's atoms differ, the largest is given. An NQR line leaves out the hyperfine field of that order, which would split it.", "The remaining notes are on the crystal's structure and ground state.", "Without a U, r²SCAN can turn an insulating oxide or halide with moments into a metal.", "r²SCAN can give a metal moments that are too large, or that the real one lacks, and can choose the wrong order."], "caution": "Some of these results are doubtful; see the notes after them.", "structure": {"cell": {"a": 4.086, "c": 23.465}, "sites": [["La", "4e", 0, 0, 0.3419], ["Ta", "4e", 0, 0, 0.0804], ["O", "2a", 0, 0, 0], ["O", "8g", 0, 0.5, 0.0904], ["Se", "4e", 0, 0, 0.2005]], "relaxed_in": "r²SCAN", "starting_structure": "a calculated one from the Alexandria database"}, "values": {"sites": {"La": {"Vzz_1e21_V_per_m2": 7.59, "asymmetry": 0.0, "Vzz_axis": "along c", "isotope": "139La", "quadrupole_coupling_size_MHz": 37.8, "highest_NQR_line_MHz": 8.1}, "Ta": {"Vzz_1e21_V_per_m2": 9.42, "asymmetry": 0.0, "isotope": "181Ta", "quadrupole_coupling_size_MHz": 722, "highest_NQR_line_MHz": 155}, "O1": {"Vzz_1e21_V_per_m2": 1.57, "asymmetry": 0.0, "isotope": "17O", "quadrupole_coupling_size_MHz": 0.975, "highest_NQR_line_MHz": 0.292}, "O2": {"Vzz_1e21_V_per_m2": 1.93, "asymmetry": 0.43, "isotope": "17O", "quadrupole_coupling_size_MHz": 1.19, "highest_NQR_line_MHz": 0.346}, "Se": {"Vzz_1e21_V_per_m2": 6.43, "asymmetry": 0.0}}}, "ground_state": {"method": "r²SCAN", "program": "dft", "energy_above_hull_meV_per_atom": 125, "magnetic_order": "ferromagnetic", "kind_of_order_is_decided_in_this_method": false}, "notes_on_the_results": {"notes": ["At Ta, O1, O2 and Se, a coarser mesh of k-points may change the gradient by up to a quarter, or by 0.04 × 10²¹ V/m² where it is small.", "The remaining notes are on the crystal's structure and ground state.", "The magnetic order is undecided, since the lowest states are too close to rank with confidence.", "The moments vanish in a run with spin–orbit coupling, so the magnetic order that is given may exist only without it."]}, "run_times": {"this_property": ["r²SCAN single point with electric field gradients, 2 runs (11 atoms, spin-polarised): 22 s (576 k-points) and 43 s (1,024 k-points) on 16 vCPUs (AMD EPYC)."]}}